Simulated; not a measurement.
{"material": "amorphous Al₅₆Mg₃₃Ti₁₁ oxide", "family": "amorphous high-κ oxides", "design": {"base": "Al", "second": "Ti", "second_percent": 11, "third": "Mg", "third_percent": 33, "fourth": null, "fourth_percent": 0, "nitrogen": 0}, "nominal_atomic_percent": {"Al": 23.43, "Mg": 13.81, "O": 58.16, "Ti": 4.6}, "method": "One cell of this glass, which learned potentials quenched from the melt and DFT then relaxed. One cell's values scatter about the glass's. Springs kept the hot anions from pairing. So fast a quench leaves more disorder than a real glass has, and the composition may really crystallise or unmix. VASP then calculated the cells in r²SCAN+rVV10 at one k-point, without spin. A cell counts as relaxed if no force is over 0.15 eV/Å. A learned potential proposes how the ions follow a strain or a field, and directions in which it slides are pinned. That can leave one cell's modulus a fifth too high. The moduli are Voigt's averages, an upper bound. Neighbours are counted within 1.32 times the cation's usual distance to its three nearest anions, and their means are over the cations. The mean bond length averages each kind of bond's median. The formation energy is from the elements' crystals and molecules, whose runs had their own cutoff and k-meshes, with no correction. The electrons' responses are plain r²SCAN's. The spectrum is of independent electrons on a finer mesh, with the empty bands raised by HSE06's shift. Tauc's line is fitted where α is 30,000 to 200,000 per cm, and no gap is given where it ends well below the cells' lowest transitions. The index is at 633 nm, from ε∞ in a finite field, with that spectrum's dispersion.", "check_against_measurements": {"summary": "Against measurements on dense films and bulk glasses of oxides and oxynitrides, this method's mean error, and its root-mean-square error in a change, were: density 1% low and 5% (45 cases); Young's modulus 18% low and 21% (29 cases); index 1% high and 3% (34 cases); dielectric constant κ 3% low and 37% (76 cases); Tauc gap 13% low and 23% (31 cases, and 1 with no value). Over amorphous materials of all sorts, they were 1% high and 2% for 50 bond lengths, and 1% high and 13% for 53 coordination numbers. No formation energy or thermal conductivity was compared.", "properties": {"density": {"bar": "met", "least_change_taken_as_resolved": "12%"}, "Young's modulus": {"bar": "missed, with an error in a change of 21% (23% among films), against a bar of 11% and 64% for predicting no change", "least_change_taken_as_resolved": "26%"}, "refractive index": {"bar": "missed, with an error in a change of 4.1% among films, against a bar of 3.5% and 19% for predicting no change", "least_change_taken_as_resolved": "7%"}, "dielectric constant κ": {"bar": "missed, with an error in a change of 37% (45% among films), against a bar of 15% and 90% for predicting no change", "least_change_taken_as_resolved": "57%"}, "Tauc gap": {"bar": "missed, with an error in a change of 23%, against a bar of 9% and 39% for predicting no change", "least_change_taken_as_resolved": "26%"}, "mean bond length": {"bar": "missed, with an error in a change of 2.7% among films, against a bar of 2% and 22% for predicting no change", "least_change_taken_as_resolved": "4%"}, "mean coordination number": {"bar": "missed, with an error in a change of 13% (15% among films), against a bar of 10% and 69% for predicting no change", "least_change_taken_as_resolved": "17%"}}}, "atoms_in_the_cell": {"Al": 24, "Mg": 14, "O": 60, "Ti": 5}, "density_g_per_cm3": 2.999, "youngs_modulus_gpa": 115.037, "mean_coordination": 4.558, "mean_bond_length_angstrom": 1.886, "formation_energy_ev_per_atom": -3.135, "static_dielectric_constant": 9.15, "refractive_index": 1.729, "tauc_gap_ev": 4.292, "bulk_modulus_gpa": 90.23, "shear_modulus_gpa": 44.674, "electronic_dielectric_constant": 2.916, "hse06_gap_between_levels_at_gamma_ev": 4.504, "failures": [], "structure_from_the_learned_potential": {"cubic_cell_side_angstrom": 10.664, "positions_angstrom": {"Al": [[0.726, 3.041, 4.115], [5.319, 7.385, 3.137], [4.672, 4.509, 3.373], [7.462, 10.026, 6.911], [9.338, 5.527, 3.851], [8.42, 4.55, 9.591], [10.478, 4.65, 1.45], [3.692, 2.368, 8.572], [0.012, 10.15, 0.505], [5.035, 9.551, 5.312], [3.935, 6.509, 5.558], [2.637, 3.051, 1.705], [7.773, 9.679, 0.231], [9.28, 1.909, 7.998], [6.869, 1.491, 9.21], [0.976, 6.571, 8.147], [9.211, 1.455, 1.576], [5.754, 5.363, 0.813], [8.461, 7.355, 8.56], [9.473, 8.602, 2.751], [2.528, 10.202, 9.147], [10.51, 4.27, 6.457], [5.064, 2.049, 5.551], [4.844, 0.67, 0.271]], "Mg": [[9.314, 7.563, 5.778], [0.384, 7.202, 0.002], [3.102, 3.992, 5.918], [2.74, 5.6, 0.584], [7.692, 4.273, 6.158], [8.141, 2.139, 4.531], [3.735, 9.144, 1.445], [3.984, 0.984, 2.953], [0.09, 9.492, 8.034], [7.901, 6.949, 1.055], [1.857, 1.099, 6.851], [3.687, 5.577, 8.711], [7.782, 4.026, 2.15], [6.747, 10.293, 2.96]], "O": [[5.853, 4.189, 2.133], [3.258, 4.628, 2.266], [2.15, 9.672, 7.474], [4.159, 5.451, 6.89], [3.778, 9.972, 10.322], [4.814, 0.53, 4.654], [8.018, 2.849, 9.183], [8.182, 8.418, 7.191], [3.768, 8.295, 5.489], [8.263, 0.022, 5.426], [3.589, 7.446, 2.462], [3.816, 1.914, 1.161], [10.245, 9.92, 3.604], [7.87, 1.277, 2.71], [9.078, 5.693, 2.038], [10.101, 5.018, 10.261], [10.409, 8.57, 1.237], [5.168, 6.032, 4.276], [10.636, 2.474, 9.053], [0.553, 4.91, 7.893], [10.281, 7.566, 8.694], [5.147, 10.471, 1.856], [10.225, 1.727, 4.338], [8.116, 5.655, 8.215], [9.21, 3.135, 6.716], [1.22, 3.355, 5.773], [2.689, 5.597, 4.658], [6.568, 0.211, 10.422], [7.933, 0.629, 8.07], [1.383, 3.762, 0.688], [1.366, 7.871, 4.098], [6.085, 6.891, 1.68], [1.105, 6.206, 1.567], [5.777, 9.892, 6.813], [4.304, 3.197, 4.429], [3.787, 2.266, 6.798], [10.582, 8.99, 6.1], [8.145, 4.19, 4.134], [9.063, 7.359, 3.898], [1.568, 0.089, 5.112], [0.234, 4.544, 3.355], [10.441, 0.681, 7.181], [7.93, 9.043, 1.905], [7.354, 5.116, 0.171], [1.979, 6.46, 9.574], [9.692, 5.621, 5.681], [7.945, 8.123, 10.062], [2.784, 3.822, 8.955], [1.764, 7.139, 6.731], [0.963, 9.718, 9.815], [9.09, 0.209, 0.161], [9.387, 3.158, 1.407], [5.157, 1.898, 9.401], [2.441, 1.211, 8.774], [5.928, 8.779, 3.995], [1.969, 2.198, 3.157], [0.261, 0.825, 1.617], [2.523, 10.208, 2.534], [6.665, 2.585, 5.868], [4.465, 5.564, 10.408]], "Ti": [[1.836, 8.686, 5.808], [0.922, 3.838, 9.474], [10.079, 0.064, 5.382], [1.161, 0.33, 3.236], [2.066, 6.522, 3.181]]}}, "structure_relaxed_by_dft": {"cubic_cell_side_angstrom": 10.659, "positions_angstrom": {"Al": [[0.732, 3.033, 4.108], [5.315, 7.387, 3.142], [4.678, 4.507, 3.371], [7.455, 10.023, 6.913], [9.351, 5.533, 3.851], [8.422, 4.549, 9.584], [10.481, 4.644, 1.447], [3.691, 2.373, 8.573], [0.015, 10.145, 0.5], [5.031, 9.549, 5.313], [3.921, 6.512, 5.556], [2.641, 3.041, 1.705], [7.767, 9.669, 0.229], [9.273, 1.908, 8.001], [6.868, 1.485, 9.217], [0.976, 6.572, 8.137], [9.2, 1.455, 1.571], [5.759, 5.366, 0.809], [8.454, 7.347, 8.549], [9.474, 8.596, 2.753], [2.525, 10.199, 9.132], [10.514, 4.266, 6.463], [5.053, 2.05, 5.549], [4.838, 0.653, 0.267]], "Mg": [[9.322, 7.559, 5.779], [0.368, 7.183, 10.658], [3.096, 3.993, 5.915], [2.749, 5.611, 0.596], [7.682, 4.26, 6.164], [8.127, 2.142, 4.515], [3.722, 9.115, 1.423], [3.968, 0.95, 2.939], [0.09, 9.498, 8.022], [7.893, 6.955, 1.068], [1.864, 1.098, 6.842], [3.687, 5.594, 8.71], [7.789, 4.043, 2.153], [6.746, 10.276, 2.948]], "O": [[5.86, 4.194, 2.132], [3.256, 4.619, 2.273], [2.142, 9.68, 7.459], [4.151, 5.447, 6.886], [3.779, 9.953, 10.301], [4.783, 0.53, 4.659], [8.011, 2.848, 9.182], [8.173, 8.413, 7.182], [3.76, 8.296, 5.475], [8.25, 0.023, 5.427], [3.581, 7.433, 2.471], [3.812, 1.897, 1.156], [10.231, 9.919, 3.608], [7.863, 1.263, 2.705], [9.086, 5.697, 2.036], [10.102, 5.017, 10.255], [10.415, 8.567, 1.24], [5.156, 6.032, 4.273], [10.624, 2.47, 9.063], [0.569, 4.903, 7.896], [10.272, 7.562, 8.675], [5.133, 10.435, 1.854], [10.207, 1.736, 4.331], [8.125, 5.643, 8.199], [9.21, 3.14, 6.725], [1.221, 3.337, 5.772], [2.669, 5.595, 4.666], [6.563, 0.209, 10.429], [7.936, 0.621, 8.081], [1.382, 3.755, 0.695], [1.363, 7.875, 4.086], [6.077, 6.893, 1.68], [1.104, 6.2, 1.559], [5.766, 9.891, 6.818], [4.302, 3.209, 4.438], [3.784, 2.275, 6.8], [10.573, 8.999, 6.097], [8.154, 4.197, 4.139], [9.068, 7.356, 3.902], [1.563, 0.095, 5.103], [0.247, 4.539, 3.346], [10.436, 0.693, 7.171], [7.932, 9.026, 1.9], [7.361, 5.124, 0.17], [1.977, 6.474, 9.572], [9.733, 5.624, 5.671], [7.95, 8.115, 10.054], [2.788, 3.83, 8.962], [1.762, 7.147, 6.722], [0.96, 9.718, 9.8], [9.084, 0.205, 0.164], [9.382, 3.158, 1.408], [5.154, 1.891, 9.399], [2.439, 1.217, 8.77], [5.931, 8.779, 4.001], [1.971, 2.182, 3.152], [0.255, 0.823, 1.621], [2.509, 10.182, 2.514], [6.663, 2.571, 5.858], [4.464, 5.582, 10.409]], "Ti": [[1.823, 8.693, 5.793], [0.93, 3.831, 9.474], [10.061, 0.084, 5.375], [1.157, 0.313, 3.23], [2.049, 6.508, 3.186]]}}, "run_times": ["melt and quench on the learned potential PET-MAD-S 1.6 (with VASP's single points, to correct its pressure), 6 runs (98 to 103 atoms): 5,721 to 6,463 s each on 4 vCPUs (AMD EPYC).", "r²SCAN+rVV10 relaxation in VASP, 6 runs (98 to 103 atoms): 237 to 446 s each on 16 vCPUs (AMD EPYC, Intel Xeon).", "r²SCAN response to a field in VASP, 4 runs (100 to 103 atoms): 736 to 1,555 s each on 16 vCPUs (AMD EPYC).", "r²SCAN+rVV10 force constants in VASP, 4 runs (100 to 103 atoms): 688 to 989 s each on 16 vCPUs (AMD EPYC, Intel Xeon).", "r²SCAN+rVV10 elastic constants in VASP, 6 runs (98 to 103 atoms): 635 to 1,391 s each on 16 vCPUs (AMD EPYC, Intel Xeon).", "HSE06 levels in VASP, 4 runs (100 to 103 atoms): 96 to 158 s each on 16 vCPUs (AMD EPYC, Intel Xeon).", "r²SCAN optical spectrum in VASP, 4 runs (100 to 103 atoms): 288 to 811 s each on 16 vCPUs (AMD EPYC, Intel Xeon)."]}